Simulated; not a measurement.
{"formula": "Cu6Zn8Si", "space_group": "R-3", "property": "electric field gradients and quadrupole couplings", "method": {"name": "r²SCAN", "program": "dft", "known_error": "In our tests on 74 crystals, 83 quadrupole couplings of various elements lay typically 10% from the measured ones, and within 25% four times in five, though small ones can be far off."}, "notes": ["The gradients are for atoms at rest. Vzz is the tensor's principal value of largest size. A coupling is the size of eQVzz/h, for the isotope's tabulated quadrupole moment Q (Stone, IAEA, INDC(NDS)-0833, 2021). A site's number counts its element's sites in the structure's order."], "caution": "Some of these results are doubtful; see the notes after them.", "values": {"sites": {"Cu": {"Vzz_1e21_V_per_m2": -1.56, "asymmetry": 0.59, "Vzz_axis": "along c (towards a neighbouring Zn)", "isotope": "63Cu", "quadrupole_coupling_size_MHz": 8.32, "highest_NQR_line_MHz": 4.39}, "Zn1": {"Vzz_1e21_V_per_m2": 7.86, "asymmetry": 0.0, "isotope": "67Zn", "quadrupole_coupling_size_MHz": 23.2, "highest_NQR_line_MHz": 6.96}, "Zn2": {"Vzz_1e21_V_per_m2": -4.61, "asymmetry": 0.11, "isotope": "67Zn", "quadrupole_coupling_size_MHz": 13.6, "highest_NQR_line_MHz": 4.07}, "Si": {"Vzz_1e21_V_per_m2": 5.61, "asymmetry": 0.0}}}, "structure": {"cell": {"a": 6.968, "c": 14.961}, "sites": [["Cu", "18f", 0.0012, 0.3265, 0.0453], ["Zn", "6c", 0, 0, 0.3309], ["Zn", "18f", 0.0019, 0.3426, 0.8775], ["Si", "3a", 0, 0, 0]], "relaxed_in": "r²SCAN", "starting_structure": "a calculated one from the Alexandria database"}, "ground_state": {"method": "r²SCAN", "program": "dft", "energy_above_hull_meV_per_atom": 70, "magnetic_order": "none"}, "notes_on_the_results": {"notes": ["At Cu, a coarser mesh of k-points changes the gradient by 11%.", "By Löwdin's projections, Cu's d orbitals hold 9.79 electrons, and dxy + dx²−y² − (dxz + dyz)/2 − dz² is −0.02, with z along the axis of Vzz. These counts move charge from anions to cations, so they compare only between sites with like neighbours, and to about 0.03 electron. A positive imbalance makes Vzz more positive, but uneven p orbitals, which aren't counted, often outweigh it.", "At Zn1, Zn2 and Si, a coarser mesh of k-points may change the gradient by up to a quarter, or by 0.04 × 10²¹ V/m² where it is small."]}, "run_times": {"this_property": ["r²SCAN single point with electric field gradients, 2 runs (15 atoms): 10 s (484 k-points) and 34 s (10×10×10 k-mesh) on 16 vCPUs.", "r²SCAN single point (15 atoms, 484 k-points): 29 s on 16 vCPUs (Intel Xeon).", "Together these used 19 vCPU-minutes."]}}